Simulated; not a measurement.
{"material": "ScAg on GaN(0001)", "family": "contacts to nitride semiconductors", "design": {"semiconductor": "GaN", "face": "(0001)", "contact": "ScAg"}, "name": "ScAg on GaN(0001)", "semiconductor": "GaN", "semiconductor_face": "(0001)", "contact": "ScAg", "contact_structure": "relaxed from COD 1509537", "contact_space_group": "Pm-3m", "spin": "none, so any magnetic order is left out", "terminating_element": null, "segregated_element": null, "method": "Periodic cells of alternating semiconductor and contact, each with two interfaces and its own orientation of the contact, which takes the strain. The learned potential PET-MAD chose each cell's endings and arrangement. Our DFT code then relaxed all but the semiconductor's middle in r²SCAN (PAW, 480 eV). A barrier joins r²SCAN's Fermi level to the bulk's HSE06 band edges through the electrostatic potential in that middle, with spin–orbit coupling in the valence edge. It is the named face's, and the interface energy is the mean of that face's and the opposite one's. The interface energy is against the bulk semiconductor and the strained contact, whose strain energy is the learned potential's, at the chemical potentials given, which are in the middle of any range that is left free, and against the pure element for any added atoms. That with no reservoir has each cell at the potentials that favour it least, of those that the two crystals allow. A relaxation has settled once its forces are under 0.12 eV/Å and the next step promises under 0.03 eV, or once they are under 0.35 eV/Å and two steps have gained under 0.03 eV.", "check_against_measurements": {"summary": "This method failed its comparison with measurements on such contacts. Against published electron barriers of 13 contacts on GaN and AlN, it was 1.16 eV off (root mean square), though studies of n-type and p-type layers differ by more than that among themselves. Within one study, the difference between two contacts was 1.00 eV off, which is worse than the 0.42 eV of predicting none. AlGaN₂, BN, most compounds and interface energies are unchecked. That comparison came before the search was made to favour stoichiometric faces, and a rerun of most of its cases was still worse than predicting none. The calculated gaps of GaN and AlN are 3.15 and 5.61 eV, against a measured 3.43 (Liu et al., MRS Proceedings) and 6.02 (Physical Review B 82, 075208, 2010). So these values are this method's, and aren't known to be a real contact's.", "properties": {}}, "notes": ["on this polar face the barrier is rough, as the potential's slope in the semiconductor's middle is followed in a straight line to the face", "every interface is clean and at 0 K; the search lets the outer 3 to 4 Å of each crystal mix, which for a reactive metal can take up most or all of the contact, as that may be only 11 Å thick", "the search is short and can miss the lowest arrangement, and the barriers have no image lowering or band bending", "the k-mesh is shifted to leave out the zone's centre, so states at a band's very edge aren't sampled; a negative barrier means that the Fermi level lies in the band, and its size is rough", "VASP supplied the band edges' small steps from the k-mesh to the true extrema, and the spin–orbit shift", "in choosing the cells, any more or less N than a stoichiometric face has was priced at whichever end of the semiconductor's range of chemical potentials favours it least", "the search could add or remove outer atoms, so the element that meets the contact needn't be the one that usually ends this face"], "caution": "Some of these results are doubtful; see the notes after them.", "electron_barrier_eV": 0.99, "hole_barrier_eV": 2.16, "hse06_band_gap_eV": 3.15, "interface_energy_J_per_m2": -1.12, "interface_energy_with_no_reservoir_J_per_m2": -0.46, "values_are": "means over the cells", "cells_without_a_result": 0, "barrier_standard_error_eV": 0.27, "barrier_standard_error_is": "from the 0.27 eV by which such a contact's cells usually scatter", "chemical_potentials_against_the_elements_eV": {"Ga": -0.65, "N": -0.65, "Sc": -0.29, "Ag": -0.29}, "cells": [{"contact_face": "(111)", "contact_strains_percent": [0.8, 0.8], "area_angstrom2": 61.6, "formula": "Ag18Ga55N61Sc22", "electron_barrier_eV": 0.99, "hole_barrier_eV": 2.16, "interface_energy_J_per_m2": -1.12, "rough_electron_barrier_at_the_opposite_face_eV": -0.18, "k_mesh": [4, 4, 1], "largest_force_eV_per_angstrom": 0.094, "relaxation_settled": true, "thickest_mixed_layer_angstrom": 1.3, "contact_atoms": 40, "contact_atoms_over_3.6_angstrom_from_the_semiconductors": 20, "structure_from_the_learned_potential": {"lattice_angstrom": [[-1.594, 8.284, 0.0], [-6.377, -5.523, 0.0], [-2.452, 1.101, 34.587]], "species": ["Ag", "Ag", "Ag", "Ag", "Ag", "Ag", "Sc", "Sc", "Sc", "Sc", "N", "N", "N", "N", "N", "N", "N", "Sc", "Ga", "Ga", "Ga", "Ga", "Ga", "Sc", "N", "N", "N", "N", "N", "N", "N", "Ga", "Ga", "Ga", "Ga", "Ga", "Ga", "Ga", "N", "N", "N", "N", "N", "N", "N", "Ga", "Ga", "Ga", "Ga", "Ga", "Ga", "Ga", "N", "N", "N", "N", "N", "N", "N", "Ga", "Ga", "Ga", "Ga", "Ga", "Ga", "Ga", "N", "N", "N", "N", "N", "N", "N", "Ga", "Ga", "Ga", "Ga", "Ga", "Ga", "Ga", "N", "N", "N", "N", "N", "N", "N", "Ga", "Ga", "Ga", "Ga", "Ga", "Ga", "Ga", "N", "N", "N", "N", "N", "N", "N", "Ga", "Ga", "Ga", "Ga", "Ga", "Ga", "Ga", "Ga", "Ga", "Ga", "N", "N", "N", "N", "N", "N", "Ga", "N", "Ga", "Ga", "Ga", "Sc", "Sc", "N", "N", "N", "Sc", "N", "Sc", "N", "Ga", "Sc", "Sc", "Ag", "Ag", "Sc", "Ag", "Ag", "Ag", "Ag", "Sc", "Sc", "Sc", "Ag", "Ag", "Ag", "Sc", "Sc", "Sc", "Ag", "Ag", "Ag", "Sc", "Sc", "Sc"], "cartesian_positions_angstrom": [[-1.58, 0.746, -14.9], [-4.732, 4.472, -14.541], [-6.309, -0.144, -14.658], [-6.896, 2.624, -14.246], [-2.074, 3.513, -14.187], [-3.625, -1.038, -13.985], [-1.821, 6.242, -12.4], [-4.858, 1.2, -12.377], [-6.162, -1.907, -12.28], [-1.526, 0.894, -12.179], [-6.366, 0.028, -10.998], [-1.407, 2.757, -10.934], [-4.881, 2.626, -10.874], [-3.149, 0.142, -10.846], [-4.899, -2.597, -10.791], [-2.999, 5.599, -10.805], [-0.107, -0.014, -10.817], [-4.791, 4.645, -10.412], [-6.468, 1.89, -10.087], [-1.527, 4.579, -10.074], [-4.699, -0.82, -10.067], [-6.296, -3.693, -10.001], [-1.645, -0.932, -9.996], [-3.154, 2.012, -9.949], [-4.772, 4.589, -8.224], [-6.404, 1.836, -8.163], [-1.563, 4.578, -8.158], [-4.769, -0.884, -8.151], [-6.367, -3.693, -8.102], [-1.619, -0.922, -8.095], [-3.182, 1.856, -7.941], [-4.739, -2.759, -7.492], [-3.204, 5.49, -7.487], [-6.368, 0.008, -7.46], [-4.814, 2.797, -7.441], [-1.604, 8.27, -7.437], [-3.193, 0.008, -7.392], [-1.563, 2.766, -7.387], [-4.776, -2.756, -5.551], [-6.375, 0.004, -5.534], [-3.19, -0.012, -5.482], [-4.802, 2.771, -5.514], [-0.003, -0.003, -5.518], [-1.576, 2.77, -5.482], [-3.182, 5.513, -5.547], [-6.359, -3.681, -4.854], [-1.591, 4.613, -4.852], [-4.788, -0.927, -4.853], [-6.378, 1.842, -4.852], [-1.592, -0.932, -4.854], [-3.194, 1.847, -4.86], [-4.782, 4.61, -4.86], [-6.377, -3.682, -2.917], [-1.594, 4.602, -2.917], [-4.783, -0.92, -2.917], [-6.377, 1.841, -2.917], [-1.594, -0.92, -2.917], [-3.188, 1.841, -2.917], [-4.783, 4.602, -2.917], [-4.783, -2.761, -2.277], [-6.377, 0.0, -2.277], [-3.188, 0.0, -2.277], [-4.783, 2.761, -2.277], [0.0, 0.0, -2.277], [-1.594, 2.761, -2.277], [-3.188, 5.522, -2.277], [-4.783, -2.761, -0.32], [-6.377, 0.0, -0.32], [-3.188, 0.0, -0.32], [-4.783, 2.761, -0.32], [0.0, 0.0, -0.32], [-1.594, 2.761, -0.32], [-3.188, 5.522, -0.32], [-6.377, -3.682, 0.32], [-1.594, 4.602, 0.32], [-4.783, -0.92, 0.32], [-6.377, 1.841, 0.32], [-1.594, -0.92, 0.32], [-3.188, 1.841, 0.32], [-4.783, 4.602, 0.32], [-6.377, -3.682, 2.277], [-1.594, 4.602, 2.277], [-4.783, -0.92, 2.277], [-6.377, 1.841, 2.277], [-1.594, -0.92, 2.277], [-3.188, 1.841, 2.277], [-4.783, 4.602, 2.277], [-4.783, -2.761, 2.917], [-6.377, 0.0, 2.917], [-3.188, 0.0, 2.917], [-4.783, 2.761, 2.917], [0.0, 0.0, 2.917], [-1.594, 2.761, 2.917], [-3.188, 5.522, 2.917], [-4.784, -2.765, 4.888], [-6.379, 0.004, 4.93], [-3.195, -0.005, 4.878], [-4.793, 2.764, 4.878], [0.006, -0.005, 4.869], [-1.592, 2.771, 4.879], [-3.186, 5.516, 4.872], [-6.384, -3.694, 5.482], [-1.614, 4.603, 5.527], [-4.773, -0.934, 5.524], [-6.379, 1.863, 5.528], [-1.588, -0.925, 5.471], [-3.192, 1.845, 5.467], [-4.773, 4.604, 5.493], [-3.112, 0.062, 8.115], [-3.27, 5.592, 8.208], [-8.051, 2.761, 8.2], [-1.583, -0.924, 7.398], [-6.401, -3.724, 7.436], [-4.768, 4.598, 7.446], [-3.178, 1.871, 7.401], [-4.782, -0.98, 7.544], [-1.635, 4.608, 7.549], [-6.383, 0.011, 8.0], [-6.363, 1.882, 7.549], [-4.801, -2.895, 8.07], [-1.586, 2.72, 8.078], [-4.705, 2.793, 8.124], [-4.521, -0.953, 10.154], [-1.701, 4.613, 10.44], [-1.526, 2.624, 10.033], [-6.343, 0.028, 9.987], [-4.736, -2.984, 10.058], [-6.45, 1.987, 10.471], [-4.615, 2.828, 10.104], [-3.111, 1.668, 10.912], [-3.018, -0.376, 11.451], [-2.918, 7.186, 10.788], [-6.361, -3.618, 11.116], [-4.74, 4.596, 11.155], [-6.187, -0.063, 12.467], [-6.707, 2.875, 13.25], [-3.376, -0.829, 13.326], [-2.005, 3.597, 13.262], [-4.159, 1.835, 13.874], [-5.526, -2.598, 13.806], [-2.356, 6.373, 13.643], [-4.543, 4.546, 14.724], [-6.206, 0.017, 15.074], [-1.198, 1.092, 14.701], [-1.858, 3.71, 16.205], [-3.542, -0.918, 16.202], [-6.638, 2.814, 16.162], [-5.591, -2.726, 17.008], [-2.457, 6.503, 16.749], [-3.981, 1.854, 16.822], [-4.502, 4.617, 17.571], [-6.174, 0.091, 17.822], [-1.35, 0.942, 17.525], [-1.899, 3.718, 19.077], [-3.436, -0.902, 19.039], [-6.68, 2.819, 19.026]]}, "structure_relaxed_in_r2scan": {"lattice_angstrom": [[-1.594, 8.284, 0.0], [-6.377, -5.523, 0.0], [-2.417, 1.121, 34.553]], "species": ["Ag", "Ag", "Ag", "Ag", "Ag", "Ag", "Sc", "Sc", "Sc", "Sc", "N", "N", "N", "N", "N", "N", "N", "Sc", "Ga", "Ga", "Ga", "Ga", "Ga", "Sc", "N", "N", "N", "N", "N", "N", "N", "Ga", "Ga", "Ga", "Ga", "Ga", "Ga", "Ga", "N", "N", "N", "N", "N", "N", "N", "Ga", "Ga", "Ga", "Ga", "Ga", "Ga", "Ga", "N", "N", "N", "N", "N", "N", "N", "Ga", "Ga", "Ga", "Ga", "Ga", "Ga", "Ga", "N", "N", "N", "N", "N", "N", "N", "Ga", "Ga", "Ga", "Ga", "Ga", "Ga", "Ga", "N", "N", "N", "N", "N", "N", "N", "Ga", "Ga", "Ga", "Ga", "Ga", "Ga", "Ga", "N", "N", "N", "N", "N", "N", "N", "Ga", "Ga", "Ga", "Ga", "Ga", "Ga", "Ga", "Ga", "Ga", "Ga", "N", "N", "N", "N", "N", "N", "Ga", "N", "Ga", "Ga", "Ga", "Sc", "Sc", "N", "N", "N", "Sc", "N", "Sc", "N", "Ga", "Sc", "Sc", "Ag", "Ag", "Sc", "Ag", "Ag", "Ag", "Ag", "Sc", "Sc", "Sc", "Ag", "Ag", "Ag", "Sc", "Sc", "Sc", "Ag", "Ag", "Ag", "Sc", "Sc", "Sc"], "cartesian_positions_angstrom": [[-1.693, 0.688, -14.942], [-4.802, 4.464, -14.478], [-6.357, -0.166, -14.689], [-6.956, 2.604, -14.186], [-2.128, 3.473, -14.159], [-3.671, -1.068, -13.921], [-1.984, 6.095, -12.531], [-4.915, 1.214, -12.395], [-6.116, -1.954, -12.323], [-1.501, 0.885, -12.214], [-6.354, 0.031, -10.93], [-1.403, 2.757, -10.909], [-4.898, 2.608, -10.861], [-3.128, 0.127, -10.798], [-4.91, -2.592, -10.748], [-2.99, 5.594, -10.784], [-0.107, 0.02, -10.757], [-4.801, 4.637, -10.5], [-6.495, 1.87, -10.098], [-1.504, 4.576, -10.088], [-4.705, -0.805, -10.071], [-6.311, -3.684, -9.986], [-1.633, -0.928, -10.002], [-3.152, 2.014, -9.982], [-4.773, 4.594, -8.231], [-6.401, 1.838, -8.143], [-1.564, 4.582, -8.142], [-4.768, -0.883, -8.128], [-6.365, -3.687, -8.068], [-1.614, -0.924, -8.077], [-3.179, 1.857, -7.948], [-4.732, -2.757, -7.506], [-3.204, 5.487, -7.506], [-6.369, 0.01, -7.467], [-4.811, 2.799, -7.466], [-1.601, 8.27, -7.443], [-3.19, 0.01, -7.406], [-1.566, 2.77, -7.397], [-4.771, -2.755, -5.541], [-6.374, 0.004, -5.523], [-3.188, -0.007, -5.477], [-4.798, 2.771, -5.512], [-0.002, -0.003, -5.506], [-1.578, 2.77, -5.474], [-3.183, 5.512, -5.541], [-6.359, -3.68, -4.863], [-1.592, 4.613, -4.86], [-4.786, -0.926, -4.861], [-6.376, 1.843, -4.86], [-1.593, -0.933, -4.863], [-3.194, 1.848, -4.868], [-4.78, 4.608, -4.868], [-6.377, -3.682, -2.917], [-1.594, 4.602, -2.917], [-4.783, -0.92, -2.917], [-6.377, 1.841, -2.917], [-1.594, -0.92, -2.917], [-3.188, 1.841, -2.917], [-4.783, 4.602, -2.917], [-4.783, -2.761, -2.277], [-6.377, 0.0, -2.277], [-3.188, 0.0, -2.277], [-4.783, 2.761, -2.277], [0.0, 0.0, -2.277], [-1.594, 2.761, -2.277], [-3.188, 5.522, -2.277], [-4.783, -2.761, -0.32], [-6.377, 0.0, -0.32], [-3.188, 0.0, -0.32], [-4.783, 2.761, -0.32], [0.0, 0.0, -0.32], [-1.594, 2.761, -0.32], [-3.188, 5.522, -0.32], [-6.377, -3.682, 0.32], [-1.594, 4.602, 0.32], [-4.783, -0.92, 0.32], [-6.377, 1.841, 0.32], [-1.594, -0.92, 0.32], [-3.188, 1.841, 0.32], [-4.783, 4.602, 0.32], [-6.377, -3.682, 2.277], [-1.594, 4.602, 2.277], [-4.783, -0.92, 2.277], [-6.377, 1.841, 2.277], [-1.594, -0.92, 2.277], [-3.188, 1.841, 2.277], [-4.783, 4.602, 2.277], [-4.783, -2.761, 2.917], [-6.377, 0.0, 2.917], [-3.188, 0.0, 2.917], [-4.783, 2.761, 2.917], [0.0, 0.0, 2.917], [-1.594, 2.761, 2.917], [-3.188, 5.522, 2.917], [-4.781, -2.76, 4.87], [-6.376, 0.006, 4.904], [-3.195, -0.005, 4.869], [-4.795, 2.767, 4.856], [-0.003, -0.006, 4.861], [-1.589, 2.774, 4.857], [-3.187, 5.529, 4.861], [-6.381, -3.693, 5.485], [-1.614, 4.61, 5.524], [-4.775, -0.931, 5.541], [-6.382, 1.864, 5.53], [-1.596, -0.918, 5.524], [-3.192, 1.849, 5.466], [-4.77, 4.606, 5.498], [-3.131, 0.117, 8.178], [-3.262, 5.583, 8.243], [-8.036, 2.773, 8.232], [-1.603, -0.906, 7.455], [-6.398, -3.715, 7.422], [-4.77, 4.603, 7.435], [-3.176, 1.897, 7.376], [-4.789, -0.973, 7.53], [-1.636, 4.621, 7.506], [-6.393, 0.013, 8.009], [-6.362, 1.88, 7.516], [-4.799, -2.881, 8.054], [-1.582, 2.745, 8.056], [-4.716, 2.794, 8.11], [-4.546, -0.946, 10.137], [-1.704, 4.603, 10.517], [-1.519, 2.632, 10.001], [-6.379, 0.008, 9.981], [-4.728, -2.975, 10.031], [-6.452, 1.955, 10.489], [-4.633, 2.811, 10.083], [-3.111, 1.606, 10.785], [-3.024, -0.453, 11.428], [-2.824, 7.178, 11.125], [-6.355, -3.607, 11.068], [-4.755, 4.588, 11.099], [-6.129, -0.122, 12.497], [-6.697, 2.835, 13.23], [-3.336, -0.823, 13.31], [-1.956, 3.531, 13.269], [-4.14, 1.806, 13.84], [-5.454, -2.652, 13.798], [-2.344, 6.302, 13.667], [-4.49, 4.525, 14.709], [-6.155, -0.04, 15.105], [-1.179, 1.08, 14.737], [-1.863, 3.692, 16.224], [-3.52, -0.945, 16.16], [-6.625, 2.805, 16.153], [-5.588, -2.742, 16.99], [-2.454, 6.487, 16.686], [-3.979, 1.824, 16.783], [-4.485, 4.582, 17.543], [-6.238, 0.096, 17.85], [-1.343, 0.919, 17.536], [-1.944, 3.674, 19.056], [-3.488, -0.922, 18.971], [-6.714, 2.858, 18.985]]}}], "notes_on_the_results": {"notes": ["in cell 1 the two interfaces together hold much more N than the semiconductor's formula gives, as the search could add and remove atoms; a real contact with less N to draw on could have another barrier", "a negative interface energy may mean that the two crystals gain by reacting, or may come from where a free chemical potential was put in its range. The barrier is that of the arrangements found, and another search could give a different one", "the search could add or remove atoms at the chemical potentials given, as if from a reservoir, and the interface energy includes what that gained; had the two crystals been their only source, with pure elements left over, the same cells would give −0.46 J/m², or less if those elements reacted in turn"]}, "run_times": ["structure search with the learned potential PET-MAD (156 atoms): 764 s on 16 vCPUs (AMD EPYC).", "r²SCAN relaxation in our DFT code (156 atoms): 298 s on 16 vCPUs (Intel Xeon).", "r²SCAN single point in our DFT code (156 atoms): 1,465 s on 16 vCPUs (Intel Xeon)."]}